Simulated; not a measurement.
{"formula": "CaCu4Zn", "space_group": "F-43m", "property": "Bader charges", "method": {"name": "r²SCAN, with Bader's analysis of the density", "program": "our DFT code", "known_error": "In our tests on over 100 crystals, our DFT code's and VASP's mean charges of an element differed by 0.01 e in the median, and by about 0.3 e at most, in perchlorates, where our DFT code's match a calculation with all the electrons."}, "notes": ["A Bader charge is not an oxidation state: in a salt it's usually smaller, and in an alloy it also counts how the atoms share the space.", "Our own script averages the atoms' charges, and gives any maximum of the density on a bond between two like atoms of a non-metal or metalloid to those atoms.", "Electrons between the atoms, as in an electride, count as an atom's unless the density has a maximum there."], "values": {"mean_charges_e": {"Ca": 1.32, "Cu": -0.32, "Zn": -0.02}, "mean_basin_volumes_Å3": {"Ca": 12.1, "Cu": 14.7, "Zn": 16.7}}, "structure": {"cell": {"a": 7.052}, "sites": [["Ca", "4a", 0, 0, 0], ["Cu", "16e", 0.6239, 0.6239, 0.6239], ["Zn", "4c", 0.25, 0.25, 0.25]], "relaxed_in": "r²SCAN", "starting_structure": "a calculated one from the Alexandria database"}, "ground_state": {"method": "r²SCAN", "program": "our DFT code", "energy_above_hull_meV_per_atom": 63, "magnetic_order": "none"}, "run_times": {"this_property": ["Our DFT code, r²SCAN single point with Bader charges (6 atoms, 1,024 k-points): 8 s on 4 vCPUs (AMD EPYC)."]}}